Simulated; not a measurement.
{"formula": "Co2Fe3Ti(PO4)6", "space_group": "R3", "property": "electric field gradients and quadrupole couplings", "method": {"name": "r²SCAN+U (U = 2.3 eV on Co, 2.5 eV on Fe and 1.4 eV on Ti)", "program": "dft", "known_error": "In our tests on 74 crystals, none a known magnet or with a U, 83 quadrupole couplings lay typically 10% from the measured ones, but small ones can be far off, and in four salts with nearly degenerate d orbitals Fe's Mössbauer splittings were mostly 1.6 to 3 times too large."}, "notes": ["The gradients are for atoms at rest. Vzz is the tensor's principal value of largest size. A coupling is the size of eQVzz/h, for the isotope's tabulated quadrupole moment Q (Stone, IAEA, INDC(NDS)-0833, 2021). A site's number counts its element's sites in the structure's order.", "The gradients are those of the magnetic state, whose order, uneven filling of the orbitals or slight distortion can give a site a gradient or an asymmetry that the structure's symmetry forbids. Where it makes a site's atoms differ, the largest is given. An NQR line leaves out the hyperfine field of that order, which would split it.", "The remaining notes are on the crystal's structure and ground state.", "In our tests on oxides, the gap in r²SCAN with a U missed measured ones by 0.5 eV on average, and was about as often too wide as too narrow.", "r²SCAN+U can choose the wrong magnetic order, or give one to a crystal that really has none."], "caution": "Some of these results are doubtful; see the notes after them.", "values": {"sites": {"Co1": {"Vzz_1e21_V_per_m2": -7.58, "asymmetry": 0.96, "Vzz_axis": "at 60° to its shortest bond (to O)", "isotope": "59Co", "quadrupole_coupling_size_MHz": 77.0, "highest_NQR_line_MHz": 14.8}, "Co2": {"Vzz_1e21_V_per_m2": -19.1, "asymmetry": 0.18, "Vzz_axis": "along c", "isotope": "59Co", "quadrupole_coupling_size_MHz": 194, "highest_NQR_line_MHz": 41.5}, "Fe1": {"Vzz_1e21_V_per_m2": 1.9, "asymmetry": 0.09}, "Fe2": {"Vzz_1e21_V_per_m2": 1.57, "asymmetry": 0.19}, "Fe3": {"Vzz_1e21_V_per_m2": 1.73, "asymmetry": 0.2}, "Ti": {"Vzz_1e21_V_per_m2": 0.83, "asymmetry": 0.31, "isotope": "49Ti", "quadrupole_coupling_size_MHz": 4.98, "highest_NQR_line_MHz": 1.06}, "P1": {"Vzz_1e21_V_per_m2": 1.8, "asymmetry": 0.48}, "P2": {"Vzz_1e21_V_per_m2": 2.01, "asymmetry": 0.36}, "O1": {"Vzz_1e21_V_per_m2": 10.5, "asymmetry": 0.07, "isotope": "17O", "quadrupole_coupling_size_MHz": 6.5, "highest_NQR_line_MHz": 1.95}, "O2": {"Vzz_1e21_V_per_m2": 9.69, "asymmetry": 0.04, "isotope": "17O", "quadrupole_coupling_size_MHz": 6.0, "highest_NQR_line_MHz": 1.8}, "O3": {"Vzz_1e21_V_per_m2": 9.57, "asymmetry": 0.61, "isotope": "17O", "quadrupole_coupling_size_MHz": 5.92, "highest_NQR_line_MHz": 1.67}, "O4": {"Vzz_1e21_V_per_m2": 9.47, "asymmetry": 0.88, "isotope": "17O", "quadrupole_coupling_size_MHz": 5.86, "highest_NQR_line_MHz": 1.58}, "O5": {"Vzz_1e21_V_per_m2": 9.87, "asymmetry": 0.1, "isotope": "17O", "quadrupole_coupling_size_MHz": 6.11, "highest_NQR_line_MHz": 1.83}, "O6": {"Vzz_1e21_V_per_m2": 10.4, "asymmetry": 0.09, "isotope": "17O", "quadrupole_coupling_size_MHz": 6.45, "highest_NQR_line_MHz": 1.93}, "O7": {"Vzz_1e21_V_per_m2": 9.86, "asymmetry": 0.61, "isotope": "17O", "quadrupole_coupling_size_MHz": 6.1, "highest_NQR_line_MHz": 1.72}, "O8": {"Vzz_1e21_V_per_m2": 9.41, "asymmetry": 0.66, "isotope": "17O", "quadrupole_coupling_size_MHz": 5.83, "highest_NQR_line_MHz": 1.63}}}, "structure": {"cell": {"a": 8.56, "c": 20.327}, "sites": [["Co", "3a", 0, 0, -0.0005], ["Co", "3a", 0, 0, 0.4994], ["Fe", "3a", 0, 0, 0.1424], ["Fe", "3a", 0, 0, 0.353], ["Fe", "3a", 0, 0, 0.644], ["Ti", "3a", 0, 0, 0.8547], ["P", "9b", 0.0007, 0.7044, 0.2473], ["P", "9b", 0.0375, 0.369, 0.4152], ["O", "9b", 0.0056, 0.8042, 0.3096], ["O", "9b", 0.0109, 0.1947, 0.809], ["O", "9b", 0.0072, 0.83, 0.9221], ["O", "9b", 0.0209, 0.182, 0.4278], ["O", "9b", 0.1416, 0.6779, 0.8528], ["O", "9b", 0.1434, 0.4612, 0.3538], ["O", "9b", 0.1625, 0.4849, 0.7399], ["O", "9b", 0.1707, 0.684, 0.2376]], "relaxed_in": "r²SCAN+U (U = 2.3 eV on Co, 2.5 eV on Fe and 1.4 eV on Ti)", "starting_structure": "a calculated one from the Materials Project"}, "ground_state": {"method": "r²SCAN+U", "program": "dft", "energy_above_hull_meV_per_atom": 39, "magnetic_order": "ferrimagnetic", "kind_of_order_is_decided_in_this_method": false}, "notes_on_the_results": {"notes": ["By Löwdin's projections, Co1's d orbitals hold 7.17 electrons, and dxy + dx²−y² − (dxz + dyz)/2 − dz² is −0.23, with z along the axis of Vzz; Co2's d orbitals hold 6.88 electrons, and dxy + dx²−y² − (dxz + dyz)/2 − dz² is −0.51, with z along the axis of Vzz. These counts move charge from anions to cations, so they compare only between sites with like neighbours, and to about 0.03 electron. A positive imbalance makes Vzz more positive, but uneven p orbitals, which aren't counted, often outweigh it.", "Where the asymmetry is near 1, Vzz's sign and axis say little.", "The remaining notes are on the crystal's structure and ground state.", "The magnetic order is undecided, since the runs disagree on how the lowest states rank.", "Against the structure on which the magnetic orders were first compared, the lowest one's relaxation strains the crystal by up to 1.1% and shifts atoms by up to 0.09 Å.", "The electrons with a U may settle in several states, and this is the lowest that a search found in this cell."]}, "run_times": {"this_property": ["r²SCAN+U single point with electric field gradients (36 atoms, 6×6×6 k-mesh, spin-polarised): 8.1 min on 16 vCPUs (AMD EPYC).", "r²SCAN+U single point (36 atoms, 6×6×6 k-mesh, spin-polarised): 9.0 min on 16 vCPUs (AMD EPYC).", "Together these used 4.6 vCPU-hours."]}}